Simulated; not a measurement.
{"material": "Sc₃CoC₄ on GaN(0001)", "family": "contacts to nitride semiconductors", "design": {"semiconductor": "GaN", "face": "(0001)", "contact": "Sc3CoC4"}, "name": "Sc₃CoC₄ on GaN(0001)", "semiconductor": "GaN", "semiconductor_face": "(0001)", "contact": "Sc3CoC4", "contact_structure": "relaxed from COD 4109719", "contact_space_group": "Immm", "spin": "none, so any magnetic order is left out", "terminating_element": null, "segregated_element": null, "method": "Periodic cells of alternating semiconductor and contact, each with two interfaces and its own orientation of the contact, which takes the strain. The learned potential PET-MAD chose each cell's endings and arrangement. Our DFT code then relaxed all but the semiconductor's middle in r²SCAN (PAW, 480 eV). A barrier joins r²SCAN's Fermi level to the bulk's HSE06 band edges through the electrostatic potential in that middle, with spin–orbit coupling in the valence edge. It is the named face's, and the interface energy is the mean of that face's and the opposite one's. The interface energy is against the bulk semiconductor and the strained contact, whose strain energy is the learned potential's, at the chemical potentials given, which are in the middle of any range that is left free, and against the pure element for any added atoms. That with no reservoir has each cell at the potentials that favour it least, of those that the two crystals allow. A relaxation has settled once its forces are under 0.12 eV/Å and the next step promises under 0.03 eV, or once they are under 0.35 eV/Å and two steps have gained under 0.03 eV.", "check_against_measurements": {"summary": "This method failed its comparison with measurements on such contacts. Against published electron barriers of 13 contacts on GaN and AlN, it was 1.16 eV off (root mean square), though studies of n-type and p-type layers differ by more than that among themselves. Within one study, the difference between two contacts was 1.00 eV off, which is worse than the 0.42 eV of predicting none. AlGaN₂, BN, most compounds and interface energies are unchecked. That comparison came before the search was made to favour stoichiometric faces, and a rerun of most of its cases was still worse than predicting none. The calculated gaps of GaN and AlN are 3.15 and 5.61 eV, against a measured 3.43 (Liu et al., MRS Proceedings) and 6.02 (Physical Review B 82, 075208, 2010). So these values are this method's, and aren't known to be a real contact's.", "properties": {}}, "notes": ["on this polar face the barrier is rough, as the potential's slope in the semiconductor's middle is followed in a straight line to the face", "every interface is clean and at 0 K; the search lets the outer 3 to 4 Å of each crystal mix, which for a reactive metal can take up most or all of the contact, as that may be only 11 Å thick", "the search is short and can miss the lowest arrangement, and the barriers have no image lowering or band bending", "the k-mesh is shifted to leave out the zone's centre, so states at a band's very edge aren't sampled; a negative barrier means that the Fermi level lies in the band, and its size is rough", "VASP supplied the band edges' small steps from the k-mesh to the true extrema, and the spin–orbit shift", "in choosing the cells, any more or less N than a stoichiometric face has was priced at whichever end of the semiconductor's range of chemical potentials favours it least", "the search could add or remove outer atoms, so the element that meets the contact needn't be the one that usually ends this face"], "caution": "Some of these results are doubtful; see the notes after them.", "electron_barrier_eV": 1.5, "hole_barrier_eV": 1.65, "hse06_band_gap_eV": 3.15, "interface_energy_J_per_m2": -0.41, "interface_energy_with_no_reservoir_J_per_m2": 1.61, "values_are": "means over the cells", "cells_without_a_result": 0, "barrier_standard_error_eV": 0.38, "barrier_standard_error_is": "from these cells' scatter", "chemical_potentials_against_the_elements_eV": {"Ga": -0.65, "N": -0.65, "Sc": -0.54, "Co": -1.63, "C": -0.41}, "cells": [{"contact_face": "(001)", "contact_strains_percent": [4.3, -0.2], "area_angstrom2": 61.6, "formula": "C32Co8Ga54N61Sc34", "electron_barrier_eV": 1.88, "hole_barrier_eV": 1.27, "interface_energy_J_per_m2": -0.35, "rough_electron_barrier_at_the_opposite_face_eV": 0.19, "depth_of_the_deepest_atom_whose_bonding_differs_from_the_bulks_angstrom": 5.3, "k_mesh": [6, 2, 1], "largest_force_eV_per_angstrom": 0.079, "relaxation_settled": true, "thickest_mixed_layer_angstrom": 2.2, "contact_atoms": 74, "contact_atoms_over_3.6_angstrom_from_the_semiconductors": 40, "structure_from_the_learned_potential": {"lattice_angstrom": [[0.0, 5.523, 0.0], [-11.159, -2.761, 0.0], [-2.787, -0.968, 37.169]], "species": ["C", "C", "C", "C", "C", "C", "C", "C", "Sc", "Sc", "Sc", "Sc", "Sc", "Sc", "N", "N", "N", "N", "N", "N", "N", "Sc", "Ga", "Ga", "Ga", "Ga", "Sc", "Ga", "N", "N", "N", "N", "N", "N", "N", "Ga", "Ga", "Ga", "Ga", "Ga", "Ga", "Ga", "N", "N", "N", "N", "N", "N", "N", "Ga", "Ga", "Ga", "Ga", "Ga", "Ga", "Ga", "N", "N", "N", "N", "N", "N", "N", "Ga", "Ga", "Ga", "Ga", "Ga", "Ga", "Ga", "N", "N", "N", "N", "N", "N", "N", "Ga", "Ga", "Ga", "Ga", "Ga", "Ga", "Ga", "N", "N", "N", "N", "N", "N", "N", "Ga", "Ga", "Ga", "Ga", "Ga", "Ga", "Ga", "N", "N", "N", "N", "N", "N", "N", "Ga", "Ga", "Ga", "Ga", "Ga", "Ga", "Ga", "Ga", "Ga", "N", "Ga", "Ga", "N", "N", "N", "N", "Ga", "Sc", "N", "Ga", "N", "Ga", "Sc", "N", "Sc", "N", "N", "N", "N", "Sc", "Sc", "Sc", "Sc", "Sc", "Sc", "Sc", "C", "C", "C", "C", "C", "C", "C", "C", "Co", "Co", "Co", "Co", "Sc", "Sc", "Sc", "Sc", "C", "C", "C", "C", "C", "C", "C", "C", "Sc", "Sc", "Sc", "Sc", "Sc", "Sc", "Sc", "Sc", "C", "C", "C", "C", "C", "C", "C", "C", "Co", "Co", "Co", "Co", "Sc", "Sc", "Sc", "Sc"], "cartesian_positions_angstrom": [[-3.48, 4.303, -14.001], [-2.534, 3.038, -13.976], [-5.352, 0.958, -13.965], [-6.228, 2.061, -13.956], [-9.139, -0.088, -13.943], [-8.2, -1.199, -13.894], [-10.754, 2.41, -13.877], [-0.482, 0.796, -13.805], [-0.318, 3.074, -13.151], [-8.371, 1.922, -13.174], [-3.089, 0.842, -13.15], [-6.06, -1.143, -12.961], [-9.844, -1.628, -12.18], [-3.141, 3.651, -11.979], [-8.152, 2.768, -11.06], [-6.401, -0.201, -10.952], [-3.221, 0.024, -10.923], [-4.645, 2.828, -10.865], [-1.581, 2.786, -10.824], [-9.638, 0.0, -10.749], [-11.023, -2.608, -10.669], [-6.394, 1.802, -10.376], [-7.988, -0.947, -10.15], [-9.567, 1.812, -10.065], [-4.834, -0.885, -10.058], [-3.168, 1.782, -10.047], [-1.467, 4.733, -9.982], [-0.046, 1.923, -9.937], [-6.379, 1.834, -8.221], [-7.973, -0.938, -8.194], [-4.775, -0.91, -8.142], [-3.177, 1.828, -8.131], [-9.545, 1.836, -8.12], [-0.017, 1.865, -8.033], [-1.585, 4.615, -7.956], [-4.812, 2.748, -7.5], [-6.393, 0.016, -7.501], [-7.94, 2.753, -7.489], [-9.538, 0.002, -7.456], [-11.12, 2.769, -7.398], [-3.2, 0.0, -7.406], [-1.609, 2.768, -7.384], [-9.552, 0.001, -5.519], [-6.381, -0.001, -5.553], [-7.96, 2.764, -5.542], [-3.205, 0.007, -5.489], [-4.786, 2.762, -5.551], [0.02, 0.003, -5.478], [-1.603, 2.752, -5.47], [0.012, 1.847, -4.851], [-7.964, -0.924, -4.868], [-9.544, 1.841, -4.858], [-4.797, -0.925, -4.867], [-6.375, 1.838, -4.875], [-1.593, 4.609, -4.857], [-3.204, 1.846, -4.849], [0.0, 1.841, -2.917], [-7.971, -0.92, -2.917], [-9.565, 1.841, -2.917], [-4.783, -0.92, -2.917], [-6.377, 1.841, -2.917], [-1.594, 4.602, -2.917], [-3.188, 1.841, -2.917], [-9.565, 0.0, -2.277], [-6.377, 0.0, -2.277], [-7.971, 2.761, -2.277], [-3.188, 0.0, -2.277], [-4.783, 2.761, -2.277], [0.0, 0.0, -2.277], [-1.594, 2.761, -2.277], [-9.565, 0.0, -0.32], [-6.377, 0.0, -0.32], [-7.971, 2.761, -0.32], [-3.188, 0.0, -0.32], [-4.783, 2.761, -0.32], [0.0, 0.0, -0.32], [-1.594, 2.761, -0.32], [0.0, 1.841, 0.32], [-7.971, -0.92, 0.32], [-9.565, 1.841, 0.32], [-4.783, -0.92, 0.32], [-6.377, 1.841, 0.32], [-1.594, 4.602, 0.32], [-3.188, 1.841, 0.32], [0.0, 1.841, 2.277], [-7.971, -0.92, 2.277], [-9.565, 1.841, 2.277], [-4.783, -0.92, 2.277], [-6.377, 1.841, 2.277], [-1.594, 4.602, 2.277], [-3.188, 1.841, 2.277], [-9.565, 0.0, 2.917], [-6.377, 0.0, 2.917], [-7.971, 2.761, 2.917], [-3.188, 0.0, 2.917], [-4.783, 2.761, 2.917], [0.0, 0.0, 2.917], [-1.594, 2.761, 2.917], [-9.5, -0.026, 4.884], [-6.397, -0.006, 4.834], [-8.026, 2.766, 4.834], [-3.216, 0.048, 4.878], [-4.823, 2.79, 4.876], [-0.049, -0.015, 4.986], [-1.536, 2.731, 4.908], [0.078, 1.847, 5.746], [-7.888, -0.968, 5.577], [-9.591, 1.812, 5.268], [-4.829, -0.862, 5.587], [-6.406, 1.809, 5.541], [-1.697, 4.566, 5.576], [-3.208, 1.902, 5.542], [-3.314, 3.703, 7.576], [-7.393, 2.132, 7.704], [-7.682, -1.356, 7.565], [-9.634, -0.693, 7.856], [-5.797, -0.528, 8.073], [-9.168, 1.246, 8.268], [-6.294, 1.1, 9.09], [-4.283, -1.44, 9.258], [-10.35, -1.54, 9.481], [-10.576, 2.108, 9.171], [-4.585, 2.051, 9.797], [-0.916, 3.961, 9.811], [-0.886, 2.011, 9.996], [-2.631, 1.238, 10.112], [-2.66, -0.696, 10.181], [-8.086, 0.807, 10.143], [-9.482, 1.74, 11.543], [-9.479, -1.741, 11.492], [-7.724, -0.527, 11.684], [-4.983, 1.767, 11.857], [-2.643, -1.433, 11.981], [-0.397, 1.829, 11.967], [-0.362, 3.942, 12.064], [-2.853, 1.995, 12.212], [-5.748, -0.143, 12.129], [-8.591, 0.671, 13.337], [-5.703, 2.559, 13.659], [-2.963, -0.863, 13.864], [-0.234, 1.295, 13.91], [-9.026, -1.702, 14.354], [-0.618, 4.58, 14.457], [-6.245, 0.447, 14.347], [-2.544, 1.375, 14.498], [-5.347, -0.722, 14.349], [0.282, 3.48, 14.469], [-8.137, 2.765, 14.435], [-3.466, 2.494, 14.525], [-1.612, 0.208, 15.95], [-9.896, -0.409, 15.856], [-4.412, 3.634, 15.911], [-7.225, 1.596, 15.811], [-1.597, 2.978, 15.986], [-9.953, 2.287, 15.944], [-4.435, 0.866, 15.915], [-7.175, -1.129, 15.842], [-0.655, 4.594, 17.372], [-8.999, -1.6, 17.321], [-3.48, 2.499, 17.368], [-6.268, 0.437, 17.351], [-2.565, 1.359, 17.372], [0.274, 3.45, 17.371], [-5.358, -0.712, 17.358], [-8.097, 2.765, 17.322], [-3.016, -0.823, 18.124], [-0.186, 1.255, 18.097], [-5.805, 2.63, 18.081], [-8.557, 0.563, 18.1], [-0.199, 4.002, 19.579], [-8.57, -2.208, 19.559], [-3.004, 1.947, 19.59], [-5.792, -0.116, 19.593], [-2.556, 4.124, 20.331], [0.267, 0.667, 20.295], [-5.312, 2.098, 20.332], [-8.116, -0.0, 20.339], [-0.66, 1.82, 20.308], [-9.024, 1.132, 20.346], [-3.463, -0.239, 20.335], [-6.221, 3.221, 20.314], [-1.606, 2.949, 21.789], [-9.949, 2.238, 21.806], [-4.359, 0.969, 21.798], [-7.202, -1.138, 21.763], [-1.577, 0.186, 21.726], [-9.989, -0.564, 21.74], [-4.368, 3.752, 21.84], [-7.174, 1.657, 21.82]]}, "structure_relaxed_in_r2scan": {"lattice_angstrom": [[0.0, 5.523, 0.0], [-11.159, -2.761, 0.0], [-2.753, -0.97, 37.138]], "species": ["C", "C", "C", "C", "C", "C", "C", "C", "Sc", "Sc", "Sc", "Sc", "Sc", "Sc", "N", "N", "N", "N", "N", "N", "N", "Sc", "Ga", "Ga", "Ga", "Ga", "Sc", "Ga", "N", "N", "N", "N", "N", "N", "N", "Ga", "Ga", "Ga", "Ga", "Ga", "Ga", "Ga", "N", "N", "N", "N", "N", "N", "N", "Ga", "Ga", "Ga", "Ga", "Ga", "Ga", "Ga", "N", "N", "N", "N", "N", "N", "N", "Ga", "Ga", "Ga", "Ga", "Ga", "Ga", "Ga", "N", "N", "N", "N", "N", "N", "N", "Ga", "Ga", "Ga", "Ga", "Ga", "Ga", "Ga", "N", "N", "N", "N", "N", "N", "N", "Ga", "Ga", "Ga", "Ga", "Ga", "Ga", "Ga", "N", "N", "N", "N", "N", "N", "N", "Ga", "Ga", "Ga", "Ga", "Ga", "Ga", "Ga", "Ga", "Ga", "N", "Ga", "Ga", "N", "N", "N", "N", "Ga", "Sc", "N", "Ga", "N", "Ga", "Sc", "N", "Sc", "N", "N", "N", "N", "Sc", "Sc", "Sc", "Sc", "Sc", "Sc", "Sc", "C", "C", "C", "C", "C", "C", "C", "C", "Co", "Co", "Co", "Co", "Sc", "Sc", "Sc", "Sc", "C", "C", "C", "C", "C", "C", "C", "C", "Sc", "Sc", "Sc", "Sc", "Sc", "Sc", "Sc", "Sc", "C", "C", "C", "C", "C", "C", "C", "C", "Co", "Co", "Co", "Co", "Sc", "Sc", "Sc", "Sc"], "cartesian_positions_angstrom": [[-3.534, 4.264, -14.03], [-2.596, 3.039, -14.007], [-5.363, 0.941, -13.989], [-6.26, 2.054, -13.96], [-9.166, -0.086, -13.962], [-8.241, -1.214, -13.945], [-10.797, 2.413, -13.913], [-0.49, 0.794, -13.842], [-0.342, 3.044, -13.265], [-8.388, 1.964, -13.246], [-3.189, 0.836, -13.214], [-6.052, -1.146, -13.054], [-9.837, -1.597, -12.196], [-3.131, 3.661, -11.981], [-8.178, 2.767, -11.05], [-6.413, -0.211, -10.945], [-3.227, 0.023, -10.917], [-4.635, 2.83, -10.848], [-1.591, 2.796, -10.788], [-9.642, -0.006, -10.713], [-11.033, -2.602, -10.65], [-6.402, 1.807, -10.449], [-7.996, -0.954, -10.146], [-9.574, 1.816, -10.078], [-4.842, -0.88, -10.073], [-3.166, 1.784, -10.052], [-1.474, 4.74, -9.986], [-0.049, 1.922, -9.935], [-6.381, 1.833, -8.243], [-7.973, -0.941, -8.174], [-4.778, -0.912, -8.139], [-3.181, 1.826, -8.12], [-9.551, 1.835, -8.105], [-0.021, 1.864, -8.014], [-1.586, 4.615, -7.948], [-4.818, 2.746, -7.519], [-6.393, 0.018, -7.517], [-7.942, 2.747, -7.5], [-9.542, 0.001, -7.46], [-11.122, 2.768, -7.401], [-3.204, -0.002, -7.412], [-1.612, 2.767, -7.388], [-9.553, -0.001, -5.512], [-6.381, 0.003, -5.552], [-7.959, 2.762, -5.538], [-3.205, 0.005, -5.484], [-4.788, 2.761, -5.552], [0.018, 0.002, -5.471], [-1.606, 2.753, -5.464], [0.01, 1.845, -4.853], [-7.963, -0.924, -4.872], [-9.545, 1.84, -4.86], [-4.8, -0.926, -4.871], [-6.375, 1.838, -4.877], [-1.594, 4.608, -4.858], [-3.208, 1.845, -4.852], [0.0, 1.841, -2.917], [-7.971, -0.92, -2.917], [-9.565, 1.841, -2.917], [-4.783, -0.92, -2.917], [-6.377, 1.841, -2.917], [-1.594, 4.602, -2.917], [-3.188, 1.841, -2.917], [-9.565, 0.0, -2.277], [-6.377, 0.0, -2.277], [-7.971, 2.761, -2.277], [-3.188, 0.0, -2.277], [-4.783, 2.761, -2.277], [0.0, 0.0, -2.277], [-1.594, 2.761, -2.277], [-9.565, 0.0, -0.32], [-6.377, 0.0, -0.32], [-7.971, 2.761, -0.32], [-3.188, 0.0, -0.32], [-4.783, 2.761, -0.32], [0.0, 0.0, -0.32], [-1.594, 2.761, -0.32], [0.0, 1.841, 0.32], [-7.971, -0.92, 0.32], [-9.565, 1.841, 0.32], [-4.783, -0.92, 0.32], [-6.377, 1.841, 0.32], [-1.594, 4.602, 0.32], [-3.188, 1.841, 0.32], [0.0, 1.841, 2.277], [-7.971, -0.92, 2.277], [-9.565, 1.841, 2.277], [-4.783, -0.92, 2.277], [-6.377, 1.841, 2.277], [-1.594, 4.602, 2.277], [-3.188, 1.841, 2.277], [-9.565, 0.0, 2.917], [-6.377, 0.0, 2.917], [-7.971, 2.761, 2.917], [-3.188, 0.0, 2.917], [-4.783, 2.761, 2.917], [0.0, 0.0, 2.917], [-1.594, 2.761, 2.917], [-9.491, -0.018, 4.864], [-6.384, -0.001, 4.821], [-8.014, 2.764, 4.826], [-3.209, 0.046, 4.863], [-4.809, 2.788, 4.854], [-0.02, -0.026, 4.95], [-1.534, 2.739, 4.892], [0.078, 1.835, 5.667], [-7.88, -0.971, 5.557], [-9.564, 1.803, 5.395], [-4.82, -0.866, 5.575], [-6.382, 1.819, 5.532], [-1.667, 4.587, 5.595], [-3.195, 1.895, 5.555], [-3.248, 3.745, 7.541], [-7.391, 2.18, 7.671], [-7.7, -1.326, 7.565], [-9.664, -0.681, 7.752], [-5.802, -0.508, 8.032], [-9.232, 1.308, 8.012], [-6.357, 1.095, 9.084], [-4.294, -1.414, 9.213], [-10.306, -1.488, 9.414], [-10.595, 2.162, 9.021], [-4.6, 2.064, 9.731], [-0.91, 4.005, 9.71], [-0.878, 2.046, 9.915], [-2.641, 1.282, 10.022], [-2.645, -0.653, 10.112], [-8.186, 0.651, 9.972], [-9.47, 1.692, 11.422], [-9.471, -1.787, 11.42], [-7.718, -0.556, 11.585], [-4.974, 1.767, 11.785], [-2.626, -1.415, 11.896], [-0.402, 1.834, 11.875], [-0.368, 3.95, 11.978], [-2.858, 2.016, 12.132], [-5.732, -0.143, 11.96], [-8.591, 0.666, 13.171], [-5.694, 2.564, 13.542], [-2.968, -0.84, 13.767], [-0.254, 1.287, 13.795], [-9.034, -1.727, 14.248], [-0.612, 4.566, 14.361], [-6.249, 0.438, 14.273], [-2.553, 1.385, 14.429], [-5.364, -0.694, 14.252], [0.273, 3.457, 14.402], [-8.14, 2.763, 14.32], [-3.463, 2.513, 14.453], [-1.628, 0.214, 15.896], [-9.908, -0.407, 15.78], [-4.402, 3.651, 15.846], [-7.235, 1.559, 15.707], [-1.596, 2.979, 15.9], [-9.98, 2.293, 15.85], [-4.424, 0.892, 15.839], [-7.171, -1.163, 15.759], [-0.667, 4.596, 17.298], [-9.01, -1.614, 17.243], [-3.483, 2.504, 17.307], [-6.252, 0.433, 17.262], [-2.558, 1.369, 17.313], [0.254, 3.452, 17.302], [-5.357, -0.716, 17.262], [-8.113, 2.754, 17.239], [-3.017, -0.82, 18.057], [-0.19, 1.258, 18.033], [-5.816, 2.625, 18.007], [-8.557, 0.564, 18.013], [-0.193, 3.994, 19.507], [-8.581, -2.203, 19.477], [-3.02, 1.951, 19.523], [-5.796, -0.122, 19.51], [-2.559, 4.126, 20.274], [0.266, 0.669, 20.241], [-5.353, 2.073, 20.261], [-8.114, -0.001, 20.249], [-0.665, 1.816, 20.249], [-9.018, 1.129, 20.252], [-3.471, -0.246, 20.281], [-6.248, 3.206, 20.248], [-1.612, 2.962, 21.718], [-9.975, 2.229, 21.716], [-4.383, 0.934, 21.744], [-7.21, -1.145, 21.686], [-1.579, 0.197, 21.659], [-9.97, -0.545, 21.682], [-4.398, 3.735, 21.766], [-7.203, 1.645, 21.75]]}}, {"contact_face": "(001)", "contact_strains_percent": [6.4, -2.3], "area_angstrom2": 61.6, "formula": "C32Co8Ga54N63Sc33", "electron_barrier_eV": 1.12, "hole_barrier_eV": 2.04, "interface_energy_J_per_m2": -0.47, "rough_electron_barrier_at_the_opposite_face_eV": -0.13, "depth_of_the_deepest_atom_whose_bonding_differs_from_the_bulks_angstrom": 5.2, "k_mesh": [4, 4, 1], "largest_force_eV_per_angstrom": 0.261, "relaxation_settled": true, "thickest_mixed_layer_angstrom": 1.5, "contact_atoms": 73, "contact_atoms_over_3.6_angstrom_from_the_semiconductors": 40, "structure_from_the_learned_potential": {"lattice_angstrom": [[-1.594, 8.284, 0.0], [-6.377, -5.523, 0.0], [-2.295, 1.368, 36.347]], "species": ["C", "C", "C", "C", "C", "C", "C", "C", "Sc", "Sc", "Sc", "Sc", "Sc", "Sc", "N", "N", "N", "N", "N", "N", "N", "Sc", "Sc", "Ga", "Ga", "Ga", "Ga", "Ga", "N", "N", "N", "N", "N", "N", "N", "Ga", "Ga", "Ga", "Ga", "Ga", "Ga", "Ga", "N", "N", "N", "N", "N", "N", "N", "Ga", "Ga", "Ga", "Ga", "Ga", "Ga", "Ga", "N", "N", "N", "N", "N", "N", "N", "Ga", "Ga", "Ga", "Ga", "Ga", "Ga", "Ga", "N", "N", "N", "N", "N", "N", "N", "Ga", "Ga", "Ga", "Ga", "Ga", "Ga", "Ga", "N", "N", "N", "N", "N", "N", "N", "Ga", "Ga", "Ga", "Ga", "Ga", "Ga", "Ga", "N", "N", "N", "N", "N", "N", "N", "Ga", "Ga", "Ga", "Ga", "Ga", "Ga", "Ga", "Ga", "Ga", "Ga", "N", "Ga", "N", "N", "Ga", "N", "N", "N", "N", "Ga", "Ga", "Sc", "Sc", "Sc", "N", "N", "Sc", "N", "N", "N", "N", "N", "Sc", "Sc", "Sc", "Sc", "Sc", "C", "C", "C", "C", "C", "C", "C", "C", "Co", "Co", "Co", "Co", "Sc", "Sc", "Sc", "Sc", "C", "C", "C", "C", "C", "C", "C", "C", "Sc", "Sc", "Sc", "Sc", "Sc", "Sc", "Sc", "Sc", "C", "C", "C", "C", "C", "C", "C", "C", "Co", "Co", "Co", "Co", "Sc", "Sc", "Sc", "Sc"], "cartesian_positions_angstrom": [[-6.535, 3.907, -14.006], [-2.073, 0.397, -14.053], [-5.644, -0.305, -14.016], [-2.584, 3.1, -13.988], [-5.474, -1.688, -14.033], [-2.864, 4.583, -13.939], [-1.914, -0.958, -13.998], [-6.257, 2.395, -13.932], [-0.685, 2.155, -13.154], [-3.487, -2.474, -13.135], [-4.088, 1.096, -13.026], [-7.519, 0.648, -12.96], [-3.108, 3.707, -11.97], [-6.259, 3.399, -11.975], [-3.329, 0.13, -11.074], [-4.71, -2.933, -10.968], [-6.582, 0.124, -10.928], [-7.848, 2.81, -10.821], [-3.218, 5.409, -10.784], [-1.564, 2.782, -10.816], [-4.707, 2.737, -10.73], [-4.901, -0.928, -10.323], [-1.65, -0.869, -10.31], [-6.378, -3.655, -10.076], [-3.155, 1.749, -10.028], [-1.558, 4.65, -9.993], [-6.391, 1.752, -9.946], [-4.786, 4.645, -9.933], [-4.79, -0.92, -8.173], [-1.603, -0.908, -8.166], [-6.368, -3.669, -8.151], [-3.175, 1.827, -8.118], [-1.587, 4.606, -8.091], [-6.367, 1.836, -8.066], [-4.785, 4.603, -8.054], [-3.196, -0.031, -7.462], [-0.028, 0.004, -7.464], [-1.589, 2.756, -7.45], [-3.177, 5.564, -7.444], [-4.795, -2.73, -7.443], [-4.765, 2.754, -7.426], [-6.347, -0.022, -7.421], [-4.786, -2.759, -5.516], [-6.375, -0.002, -5.502], [-3.19, -0.002, -5.525], [-4.777, 2.759, -5.505], [0.0, 0.006, -5.528], [-1.592, 2.759, -5.522], [-3.184, 5.528, -5.515], [-6.375, -3.682, -4.857], [-1.596, 4.601, -4.857], [-4.778, -0.92, -4.853], [-6.38, 1.844, -4.859], [-1.592, -0.915, -4.861], [-3.184, 1.835, -4.858], [-4.779, 4.606, -4.86], [-6.377, -3.682, -2.917], [-1.594, 4.602, -2.917], [-4.783, -0.92, -2.917], [-6.377, 1.841, -2.917], [-1.594, -0.92, -2.917], [-3.188, 1.841, -2.917], [-4.783, 4.602, -2.917], [-4.783, -2.761, -2.277], [-6.377, 0.0, -2.277], [-3.188, 0.0, -2.277], [-4.783, 2.761, -2.277], [0.0, 0.0, -2.277], [-1.594, 2.761, -2.277], [-3.188, 5.522, -2.277], [-4.783, -2.761, -0.32], [-6.377, 0.0, -0.32], [-3.188, 0.0, -0.32], [-4.783, 2.761, -0.32], [0.0, 0.0, -0.32], [-1.594, 2.761, -0.32], [-3.188, 5.522, -0.32], [-6.377, -3.682, 0.32], [-1.594, 4.602, 0.32], [-4.783, -0.92, 0.32], [-6.377, 1.841, 0.32], [-1.594, -0.92, 0.32], [-3.188, 1.841, 0.32], [-4.783, 4.602, 0.32], [-6.377, -3.682, 2.277], [-1.594, 4.602, 2.277], [-4.783, -0.92, 2.277], [-6.377, 1.841, 2.277], [-1.594, -0.92, 2.277], [-3.188, 1.841, 2.277], [-4.783, 4.602, 2.277], [-4.783, -2.761, 2.917], [-6.377, 0.0, 2.917], [-3.188, 0.0, 2.917], [-4.783, 2.761, 2.917], [0.0, 0.0, 2.917], [-1.594, 2.761, 2.917], [-3.188, 5.522, 2.917], [-4.788, -2.745, 5.062], [-6.378, -0.056, 4.815], [-3.186, 0.07, 4.916], [-4.776, 2.753, 4.887], [-0.006, 0.006, 4.87], [-1.618, 2.766, 4.976], [-3.186, 5.472, 4.804], [-6.444, -3.731, 5.57], [-1.594, 4.64, 5.528], [-4.761, -0.836, 5.423], [-6.376, 1.826, 5.502], [-1.602, -0.936, 5.516], [-3.221, 1.884, 5.68], [-4.725, 4.557, 5.501], [-4.736, -2.616, 7.583], [-1.568, 3.087, 8.198], [-3.254, 6.213, 7.54], [-4.704, 4.757, 7.522], [-6.31, 0.755, 7.571], [-3.201, 2.052, 7.75], [-6.399, -3.56, 7.628], [-6.37, -5.07, 8.913], [-4.76, -0.709, 7.877], [-1.589, 4.981, 7.546], [-6.361, 2.112, 8.957], [-1.546, -0.776, 9.002], [-4.676, 3.156, 8.666], [-3.208, 0.318, 8.711], [-5.612, -1.225, 9.981], [-1.735, 5.639, 9.887], [-6.163, 2.433, 11.116], [-4.474, 3.608, 10.6], [-3.457, 0.728, 10.642], [-1.712, -0.367, 11.156], [-1.209, 3.53, 10.057], [-6.378, 0.255, 11.199], [-4.556, -2.043, 11.481], [-7.977, 3.516, 10.874], [-2.834, 5.958, 11.489], [-2.784, 2.643, 11.132], [-4.545, -0.056, 12.297], [-4.541, 5.073, 12.115], [-6.091, -3.29, 12.26], [-1.308, 5.809, 12.868], [-2.354, -0.087, 13.634], [-2.59, 2.865, 13.544], [-6.491, 3.504, 13.536], [-5.897, -0.711, 14.012], [-2.011, -1.335, 13.859], [-6.425, 2.117, 13.599], [-2.905, 4.136, 13.771], [-5.536, -1.964, 14.038], [-2.504, 1.401, 14.984], [-3.273, 5.531, 14.995], [-6.094, 0.789, 15.111], [-5.171, -3.444, 15.052], [-3.875, -0.974, 15.277], [-4.66, 3.059, 14.973], [-1.112, 3.738, 15.263], [-0.284, -0.196, 15.024], [-2.796, 2.737, 16.487], [-1.906, -1.369, 16.51], [-6.326, 2.107, 16.523], [-5.523, -2.062, 16.592], [-2.178, 0.064, 16.505], [-3.052, 4.175, 16.503], [-5.809, -0.631, 16.603], [-6.566, 3.516, 16.5], [-4.286, 1.094, 17.306], [-3.448, -3.109, 17.278], [-1.489, 5.931, 17.274], [-0.672, 1.721, 17.288], [-2.091, -0.657, 18.73], [-2.862, 3.472, 18.724], [-5.652, -1.386, 18.78], [-6.468, 2.829, 18.748], [-4.104, 0.368, 19.516], [-4.943, 4.505, 19.501], [-1.378, 5.196, 19.48], [-0.522, 1.061, 19.509], [-3.605, -2.374, 19.509], [-4.39, 1.778, 19.505], [-0.818, 2.456, 19.494], [-1.624, 6.616, 19.491], [-3.852, -1.002, 20.98], [-4.643, 3.147, 20.923], [-1.104, 3.822, 20.913], [-0.27, -0.304, 20.949], [-5.264, -3.431, 21.107], [-6.081, 0.723, 20.841], [-2.431, 1.384, 20.978], [-3.302, 5.574, 20.934]]}, "structure_relaxed_in_r2scan": {"lattice_angstrom": [[-1.594, 8.284, 0.0], [-6.377, -5.523, 0.0], [-2.414, 1.03, 36.212]], "species": ["C", "C", "C", "C", "C", "C", "C", "C", "Sc", "Sc", "Sc", "Sc", "Sc", "Sc", "N", "N", "N", "N", "N", "N", "N", "Sc", "Sc", "Ga", "Ga", "Ga", "Ga", "Ga", "N", "N", "N", "N", "N", "N", "N", "Ga", "Ga", "Ga", "Ga", "Ga", "Ga", "Ga", "N", "N", "N", "N", "N", "N", "N", "Ga", "Ga", "Ga", "Ga", "Ga", "Ga", "Ga", "N", "N", "N", "N", "N", "N", "N", "Ga", "Ga", "Ga", "Ga", "Ga", "Ga", "Ga", "N", "N", "N", "N", "N", "N", "N", "Ga", "Ga", "Ga", "Ga", "Ga", "Ga", "Ga", "N", "N", "N", "N", "N", "N", "N", "Ga", "Ga", "Ga", "Ga", "Ga", "Ga", "Ga", "N", "N", "N", "N", "N", "N", "N", "Ga", "Ga", "Ga", "Ga", "Ga", "Ga", "Ga", "Ga", "Ga", "Ga", "N", "Ga", "N", "N", "Ga", "N", "N", "N", "N", "Ga", "Ga", "Sc", "Sc", "Sc", "N", "N", "Sc", "N", "N", "N", "N", "N", "Sc", "Sc", "Sc", "Sc", "Sc", "C", "C", "C", "C", "C", "C", "C", "C", "Co", "Co", "Co", "Co", "Sc", "Sc", "Sc", "Sc", "C", "C", "C", "C", "C", "C", "C", "C", "Sc", "Sc", "Sc", "Sc", "Sc", "Sc", "Sc", "Sc", "C", "C", "C", "C", "C", "C", "C", "C", "Co", "Co", "Co", "Co", "Sc", "Sc", "Sc", "Sc"], "cartesian_positions_angstrom": [[-6.575, 3.888, -14.057], [-2.067, 0.429, -14.108], [-5.696, -0.312, -14.06], [-2.631, 3.098, -14.032], [-5.531, -1.701, -14.05], [-2.909, 4.568, -13.992], [-1.939, -0.935, -14.011], [-6.284, 2.403, -13.988], [-0.682, 2.153, -13.207], [-3.464, -2.475, -13.162], [-4.057, 1.042, -13.08], [-7.516, 0.645, -13.028], [-3.13, 3.719, -11.999], [-6.233, 3.4, -12.016], [-3.33, 0.122, -11.045], [-4.717, -2.92, -10.931], [-6.601, 0.124, -10.9], [-7.83, 2.833, -10.784], [-3.223, 5.412, -10.75], [-1.572, 2.783, -10.789], [-4.71, 2.73, -10.704], [-4.916, -0.924, -10.33], [-1.633, -0.861, -10.346], [-6.372, -3.643, -10.079], [-3.15, 1.755, -10.042], [-1.571, 4.645, -9.997], [-6.383, 1.762, -9.962], [-4.797, 4.64, -9.952], [-4.794, -0.921, -8.153], [-1.603, -0.911, -8.162], [-6.37, -3.669, -8.126], [-3.177, 1.826, -8.105], [-1.593, 4.604, -8.072], [-6.371, 1.833, -8.057], [-4.787, 4.6, -8.049], [-3.195, -0.031, -7.478], [-0.027, 0.002, -7.48], [-1.591, 2.755, -7.456], [-3.183, 5.56, -7.46], [-4.794, -2.736, -7.451], [-4.769, 2.752, -7.441], [-6.355, -0.019, -7.431], [-4.785, -2.76, -5.506], [-6.376, -0.002, -5.494], [-3.191, -0.004, -5.518], [-4.777, 2.758, -5.503], [-0.002, 0.004, -5.523], [-1.594, 2.758, -5.512], [-3.186, 5.527, -5.51], [-6.377, -3.683, -4.864], [-1.597, 4.6, -4.863], [-4.779, -0.921, -4.859], [-6.381, 1.844, -4.866], [-1.594, -0.916, -4.867], [-3.186, 1.833, -4.864], [-4.781, 4.605, -4.867], [-6.377, -3.682, -2.917], [-1.594, 4.602, -2.917], [-4.783, -0.92, -2.917], [-6.377, 1.841, -2.917], [-1.594, -0.92, -2.917], [-3.188, 1.841, -2.917], [-4.783, 4.602, -2.917], [-4.783, -2.761, -2.277], [-6.377, 0.0, -2.277], [-3.188, 0.0, -2.277], [-4.783, 2.761, -2.277], [0.0, 0.0, -2.277], [-1.594, 2.761, -2.277], [-3.188, 5.522, -2.277], [-4.783, -2.761, -0.32], [-6.377, 0.0, -0.32], [-3.188, 0.0, -0.32], [-4.783, 2.761, -0.32], [0.0, 0.0, -0.32], [-1.594, 2.761, -0.32], [-3.188, 5.522, -0.32], [-6.377, -3.682, 0.32], [-1.594, 4.602, 0.32], [-4.783, -0.92, 0.32], [-6.377, 1.841, 0.32], [-1.594, -0.92, 0.32], [-3.188, 1.841, 0.32], [-4.783, 4.602, 0.32], [-6.377, -3.682, 2.277], [-1.594, 4.602, 2.277], [-4.783, -0.92, 2.277], [-6.377, 1.841, 2.277], [-1.594, -0.92, 2.277], [-3.188, 1.841, 2.277], [-4.783, 4.602, 2.277], [-4.783, -2.761, 2.917], [-6.377, 0.0, 2.917], [-3.188, 0.0, 2.917], [-4.783, 2.761, 2.917], [0.0, 0.0, 2.917], [-1.594, 2.761, 2.917], [-3.188, 5.522, 2.917], [-4.788, -2.732, 4.928], [-6.356, -0.063, 4.802], [-3.197, 0.062, 4.889], [-4.78, 2.783, 4.868], [-0.006, 0.03, 4.863], [-1.581, 2.762, 4.943], [-3.204, 5.464, 4.802], [-6.36, -3.683, 5.623], [-1.592, 4.632, 5.476], [-4.748, -0.881, 5.561], [-6.377, 1.841, 5.457], [-1.607, -0.928, 5.494], [-3.206, 1.903, 5.598], [-4.807, 4.6, 5.545], [-4.686, -2.616, 8.332], [-1.514, 3.058, 8.183], [-3.287, 6.113, 7.508], [-4.762, 4.755, 7.539], [-6.362, 0.709, 7.467], [-3.167, 2.096, 7.637], [-6.32, -3.551, 7.642], [-6.361, -5.161, 8.805], [-4.731, -0.645, 7.659], [-1.581, 4.952, 7.491], [-6.371, 1.911, 8.958], [-1.577, -0.776, 8.872], [-4.708, 3.081, 8.612], [-3.047, 0.31, 8.303], [-5.122, -0.339, 9.884], [-1.669, 5.531, 9.819], [-6.37, 2.402, 11.147], [-4.678, 3.498, 10.517], [-3.566, 0.707, 10.618], [-1.821, -0.379, 11.034], [-1.395, 3.462, 10.045], [-6.474, 0.216, 11.274], [-4.588, -2.297, 10.262], [-8.086, 3.482, 10.734], [-2.98, 5.905, 11.253], [-2.985, 2.71, 11.17], [-4.51, 0.557, 12.666], [-4.755, 5.097, 11.808], [-6.259, -2.852, 11.275], [-1.586, 5.527, 12.745], [-2.518, -0.448, 13.497], [-3.029, 2.308, 13.444], [-6.626, 3.209, 13.509], [-5.948, -1.009, 13.736], [-2.078, -1.692, 13.694], [-6.415, 1.862, 13.507], [-3.074, 3.718, 13.343], [-5.652, -2.288, 13.505], [-2.726, 1.03, 14.875], [-3.359, 5.176, 14.813], [-6.244, 0.396, 14.888], [-5.371, -3.76, 14.82], [-4.011, -1.432, 14.978], [-4.775, 2.859, 14.847], [-1.279, 3.31, 14.832], [-0.424, -0.51, 14.832], [-2.911, 2.397, 16.318], [-2.036, -1.714, 16.337], [-6.467, 1.765, 16.313], [-5.681, -2.423, 16.34], [-2.385, -0.315, 16.335], [-3.126, 3.829, 16.296], [-5.979, -1.016, 16.354], [-6.739, 3.171, 16.312], [-4.44, 0.719, 17.1], [-3.603, -3.435, 17.109], [-1.625, 5.548, 17.072], [-0.828, 1.402, 17.105], [-2.218, -1.011, 18.555], [-3.018, 3.122, 18.545], [-5.806, -1.729, 18.566], [-6.614, 2.468, 18.557], [-4.261, 0.012, 19.329], [-5.092, 4.164, 19.33], [-1.522, 4.835, 19.296], [-0.676, 0.705, 19.333], [-3.748, -2.711, 19.34], [-4.547, 1.42, 19.311], [-0.958, 2.104, 19.326], [-1.758, 6.254, 19.293], [-4.011, -1.344, 20.805], [-4.806, 2.798, 20.746], [-1.246, 3.472, 20.739], [-0.404, -0.659, 20.769], [-5.418, -3.778, 20.944], [-6.234, 0.35, 20.689], [-2.587, 1.028, 20.797], [-3.44, 5.22, 20.763]]}}], "notes_on_the_results": {"notes": ["in cells 1 and 2 one or more of the contact's atoms have at least four N neighbours, as in their nitride, which the mixed layer's thickness can miss; the barrier is that of this reacted interface", "in cells 1 and 2 the two interfaces together hold much more N than the semiconductor's formula gives, as the search could add and remove atoms; a real contact with less N to draw on could have another barrier", "in 1 of its 2 cells the two crystals have mixed, so the interface isn't abrupt: the barrier there is that of the mixed layer found, and not of the contact's own crystal and face, and the interface energy includes the heat of that reaction, as far as this thin cell and short search let it go", "the search could add or remove atoms at the chemical potentials given, as if from a reservoir, and the interface energy includes what that gained; had the two crystals been their only source, with pure elements left over, the same cells would give 1.61 J/m², or less if those elements reacted in turn"]}, "run_times": ["structure search with the learned potential PET-MAD, 3 runs (189 to 220 atoms): 982 to 1,161 s each on 16 vCPUs (AMD EPYC).", "r²SCAN relaxation in our DFT code, 2 runs (189 to 190 atoms): 778 to 880 s each on 16 vCPUs (AMD EPYC).", "r²SCAN single point in our DFT code (189 atoms): 698 s on 16 vCPUs (AMD EPYC).", "r²SCAN single point in our DFT code (190 atoms): 247 s on 16 vCPUs (AMD EPYC)."]}